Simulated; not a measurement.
{"formula": "SrYNpO6", "space_group": "P-31c", "property": "spin–orbit splittings at the band edges", "method": {"name": "r²SCAN with spin–orbit coupling", "program": "dft", "known_error": "In our tests on 11 semiconductors with no atom heavier than tellurium, r²SCAN's split-off energies were typically 5% under the measured ones (in Carrier and Wei, arXiv:cond-mat/0403409), while its gaps are usually too narrow, and its spin splittings have had only one test against measurement (Sakano et al., arXiv:1205.3005)."}, "notes": ["The bands, and so the gap, were made self-consistent with spin–orbit coupling, with no atom moved.", "The crystal has an inversion, which with time reversal keeps every level twofold, so no band's spins are split.", "The remaining notes are on the crystal's structure and ground state.", "Where empty 5f levels set the gap, that in r²SCAN can be far narrower than a hybrid functional's, and we haven't tested it against measurement.", "With spin–orbit coupling a gap in r²SCAN is usually too narrow, so it needn't be nearer the real one than the gap without."], "values": {"r²SCAN_gap_without_the_coupling_eV": 1.52, "r²SCAN_gap_with_the_coupling_eV": 1.2, "valence_top_at": "M", "conduction_bottom_at": "Γ", "valence_spin_splitting_meV": 0, "valence_spin_splitting_coefficient_α_eV_Å": 0, "conduction_spin_splitting_meV": 0, "conduction_spin_splitting_coefficient_α_eV_Å": 0}, "structure": {"cell": {"a": 5.809, "c": 9.96}, "sites": [["Sr", "2b", 0, 0, 0], ["Y", "2c", "1/3", "2/3", 0.25], ["Np", "2d", "2/3", "1/3", 0.25], ["O", "12i", 0.0309, 0.3825, 0.6425]], "relaxed_in": "r²SCAN", "starting_structure": "a calculated one from the Alexandria database"}, "ground_state": {"method": "r²SCAN", "program": "dft", "energy_above_hull_meV_per_atom": 96, "magnetic_order": "none"}, "notes_on_the_results": {"notes": ["Without the coupling, neither edge is a threefold level that lies clear of the other bands, so no split-off energy is given."]}, "run_times": {"this_property": ["r²SCAN+SOC single point with band energies (18 atoms, 48 k-points, with a search for the band edges over many further k-points): 1.8 min on 16 vCPUs (AMD EPYC)."]}}